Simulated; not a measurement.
{"formula": "Ca2LaCu2GaO7", "space_group": "Ima2", "property": "magnetic ground state among collinear orders", "method": {"name": "r²SCAN", "program": "dft", "known_error": "On insulators without a U in our tests, it told rightly whether a magnet has a net moment or is an antiferromagnet in 124 of 135, missed measured ordered moments by 0.4 μB on average, and gave an order to 9 of 22 that really have none. Its competing phases and elements may have used any of our builds. Put on one zero, their energies agreed within 0.13 meV per atom in nine of ten, but about one magnetic run in fifty ended in another state."}, "notes": ["The moments are spins alone, and a site's is that within a sphere whose radius is about 0.4 of its atom's shortest bond."], "caution": "Some of these results are doubtful; see the notes after them.", "structure": {"cell": {"a": 22.078, "b": 5.557, "c": 5.405}, "sites": [["Ca", "8c", 0.1546, 0.0381, 0], ["La", "4a", 0, 0, 0.0222], ["Cu", "8c", 0.0818, 0.5033, 0.0212], ["Ga", "4b", 0.25, 0.5717, 0.9815], ["O", "4b", 0.25, 0.6182, 0.6313], ["O", "8c", 0.0709, 0.2438, 0.2679], ["O", "8c", 0.0758, 0.7444, 0.2776], ["O", "8c", 0.1793, 0.0685, 0.5723]], "relaxed_in": "r²SCAN", "starting_structure": "a calculated one from the Alexandria database"}, "values": {"magnetic_order": "antiferromagnetic", "kind_of_order_is_decided_in_this_method": true, "net_moment_μB_per_formula_unit": 0.0, "site_moments_μB": {"Cu": [0.51, -0.51]}, "list_of_orders": [{"order": "spins opposed in all of the Cu–Cu pairs at 3.62 Å, all at 3.85 Å, all at 3.90 Å, none at 5.30 Å and all at 7.44 Å", "energy_meV_per_magnetic_atom": -68}, {"order": "the ground state's order (spins opposed in all of the Cu–Cu pairs at 3.62 Å, all at 3.85 Å, all at 3.90 Å, none at 5.30 Å and none at 7.44 Å)", "energy_meV_per_magnetic_atom": -68}, {"order": "spins opposed in none of the Cu–Cu pairs at 3.62 Å, all at 3.85 Å, all at 3.90 Å, all at 5.30 Å and all at 7.44 Å", "energy_meV_per_magnetic_atom": -63}, {"order": "spins opposed in none of the Cu–Cu pairs at 3.62 Å, all at 3.85 Å, all at 3.90 Å, all at 5.30 Å and none at 7.44 Å", "energy_meV_per_magnetic_atom": -63}, {"order": "parallel spins (0.2 μB on Cu)", "energy_meV_per_magnetic_atom": 0}]}, "ground_state": {"method": "r²SCAN", "program": "dft", "energy_above_hull_meV_per_atom": 47}, "notes_on_the_results": {"notes": ["By their coarse meshes of k-points, the list's energies can be several meV off.", "Another structure of this formula, one from the Materials Project in space group P1, lies 8 meV per atom below the crystal.", "Spins are opposed in all of the Cu–Cu pairs at 3.61 Å and in all at 3.85 Å. The pairs that O bridges at over 140° are Cu–O–Cu at 3.85 Å (172°) and 3.90 Å (166°), all opposed.", "This is the lowest state found from 13 collinear starts. The list's distances and energies, per Cu, are from rougher runs with fewer k-points, on the structure relaxed from parallel spins. With the two compared states relaxed and with the full k-points, this state lies 72 meV per Cu below the state without moments. The order that is lowest in the list has no final run to set against this one, so the pattern of the opposed spins is in doubt. The list leaves out further states, from −35 up. In the list, the state at 0 is a metal.", "Without a U, the gap in r²SCAN of a compound with moments on an open d shell can be several times too narrow."]}}